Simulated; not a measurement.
{"material": "amorphous Ta₀.₆Y₀.₄O₂.₁ on GaN", "family": "amorphous insulators on GaN and silicon carbide", "design": {"channel": "GaN", "host": "Ta", "guest": "Y", "share": 0.4, "nitrogen": 0}, "what": "one periodic stack of amorphous Ta₀.₆Y₀.₄O₂.₁ and GaN(0001), with two interfaces", "formula": "Ga120Ta19Y13H18N120O76", "method": "Quenched from the melt with the learned potential PET-MAD, and partly relaxed in r²SCAN with the channel's inner planes held. The barriers use this stack's line-up, HSE06 edges for the channel, and dielectric-dependent PBE0 edges for the vibrating glass. The channel is two mirrored halves, whose backs are capped with hydrogen and face each other across a gap.", "check_against_measurements": {"summary": "Barriers for holes were compared with 18 photoemission values from three groups, mostly of simple oxides on GaN. A change of insulator within one group's values was 0.63 eV off, against 1.03 eV for predicting no change, but among the metal oxides alone it was hardly better than predicting no change. Barriers for electrons failed the same check (1.6 eV off, no better than no change), and oxynitrides, the interface's own dipole and the other properties are unchecked.", "properties": {"barrier for holes": {"bar": "missed, with an error in a change of 0.63 eV, where 0.5 was allowed and predicting no change gives 1.03", "least_change_taken_as_resolved": "0.65 eV"}}, "failed": {"barrier for electrons": "an error in a change of 1.63 eV, against a bar of 0.50 and 1.60 for predicting no change"}}, "known_limit": "Against 12 measured cases on GaN and SiC, ten of this method's conduction edges were within about 0.8 eV, as often high as low. MgO's was about 3 eV too low, and that of an oxide of Al and Ti 1.5 eV too high. So a change in the barrier for electrons between insulators was no better than predicting none.", "caveats": ["By our own rule, a cell is partly crystallised if its cations' strongest Bragg peak is over half a perfect crystal's. Glassy ones have 0.15 to 0.4 of it, and some lie between.", "The hybrid's gaps of these glasses can miss those of real films by about 2 eV either way. Silica's is 9.9 eV against a measured 8.9 (Afanas'ev and Stesmans, 2000), and MgO's barriers on GaN are 2.3 eV for holes and 0.1 for electrons, against a measured 1.2 and 2.8 (Supardan and colleagues, 2019)."], "against_photoemission": "This very pair wasn't compared. In the check's Ta₂O₅ on GaN, the insulator's conduction edge over the channel's valence edge is 0.78 eV above one group's measured value, and the barrier for holes is 0.44 eV above one group's measured value. This design may miss by another amount.", "quench_ps": 13.8, "partly_crystallised": false, "strongest_bragg_peak_of_the_cations": 0.473, "barriers_ev": {"electrons": 1.416, "holes": 1.186}, "r2scan_gap_at_one_k_point_ev": 2.224, "largest_force_left_ev_angstrom": 0.804, "structure_from_learned_potential": {"lattice_angstrom": [[9.567, 5.524, 0.0], [-9.567, 5.524, 0.0], [0.0, 0.0, 44.673]], "sites_fractional": [["Ga", 0.9948, 0.496, 0.6283], ["Ga", 0.1638, 0.833, 0.6276], ["Ga", 0.9941, 0.9947, 0.6288], ["Ga", 0.1633, 0.3331, 0.6279], ["Ga", 0.3304, 0.6639, 0.628], ["Ga", 0.3308, 0.1642, 0.6268], ["Ga", 0.4961, 0.4984, 0.6261], ["Ga", 0.6622, 0.8357, 0.6289], ["Ga", 0.4947, 0.9968, 0.6284], ["Ga", 0.664, 0.3334, 0.6274], ["Ga", 0.832, 0.665, 0.6276], ["Ga", 0.8321, 0.1676, 0.6301], ["N", 0.1633, 0.6645, 0.615], ["N", 0.3304, 0.998, 0.613], ["N", 0.1619, 0.1635, 0.6149], ["N", 0.3303, 0.4994, 0.6128], ["N", 0.4955, 0.8312, 0.6136], ["N", 0.4971, 0.3316, 0.6128], ["N", 0.665, 0.6685, 0.615], ["N", 0.8301, 0.9987, 0.6142], ["N", 0.6623, 0.1647, 0.6149], ["N", 0.8301, 0.4984, 0.613], ["N", 0.9973, 0.8315, 0.6131], ["N", 0.9973, 0.3324, 0.6136], ["Ga", 0.1661, 0.6662, 0.5705], ["Ga", 0.3333, 0.9996, 0.5697], ["Ga", 0.1657, 0.1661, 0.5704], ["Ga", 0.3327, 0.5, 0.5696], ["Ga", 0.4996, 0.8331, 0.5701], ["Ga", 0.4999, 0.3329, 0.5695], ["Ga", 0.667, 0.6677, 0.5704], ["Ga", 0.833, 0.0, 0.5706], ["Ga", 0.6664, 0.1662, 0.5707], ["Ga", 0.8331, 0.4998, 0.5697], ["Ga", 0.9998, 0.8334, 0.5699], ["Ga", 0.9993, 0.333, 0.5702], ["N", 0.0, 0.5, 0.5556], ["N", 0.1667, 0.8333, 0.5556], ["N", 0.0, 0.0, 0.5556], ["N", 0.1667, 0.3333, 0.5556], ["N", 0.3333, 0.6667, 0.5556], ["N", 0.3333, 0.1667, 0.5556], ["N", 0.5, 0.5, 0.5556], ["N", 0.6667, 0.8333, 0.5556], ["N", 0.5, 0.0, 0.5556], ["N", 0.6667, 0.3333, 0.5556], ["N", 0.8333, 0.6667, 0.5556], ["N", 0.8333, 0.1667, 0.5556], ["Ga", 0.0, 0.5, 0.5118], ["Ga", 0.1667, 0.8333, 0.5118], ["Ga", 0.0, 0.0, 0.5118], ["Ga", 0.1667, 0.3333, 0.5118], ["Ga", 0.3333, 0.6667, 0.5118], ["Ga", 0.3333, 0.1667, 0.5118], ["Ga", 0.5, 0.5, 0.5118], ["Ga", 0.6667, 0.8333, 0.5118], ["Ga", 0.5, 0.0, 0.5118], ["Ga", 0.6667, 0.3333, 0.5118], ["Ga", 0.8333, 0.6667, 0.5118], ["Ga", 0.8333, 0.1667, 0.5118], ["N", 0.1667, 0.6667, 0.4975], ["N", 0.3333, 1.0, 0.4975], ["N", 0.1667, 0.1667, 0.4975], ["N", 0.3333, 0.5, 0.4975], ["N", 0.5, 0.8333, 0.4975], ["N", 0.5, 0.3333, 0.4975], ["N", 0.6667, 0.6667, 0.4975], ["N", 0.8333, 1.0, 0.4975], ["N", 0.6667, 0.1667, 0.4975], ["N", 0.8333, 0.5, 0.4975], ["N", 0.0, 0.8333, 0.4975], ["N", 1.0, 0.3333, 0.4975], ["Ga", 0.1667, 0.6667, 0.4537], ["Ga", 0.3333, 1.0, 0.4537], ["Ga", 0.1667, 0.1667, 0.4537], ["Ga", 0.3333, 0.5, 0.4537], ["Ga", 0.5, 0.8333, 0.4537], ["Ga", 0.5, 0.3333, 0.4537], ["Ga", 0.6667, 0.6667, 0.4537], ["Ga", 0.8333, 1.0, 0.4537], ["Ga", 0.6667, 0.1667, 0.4537], ["Ga", 0.8333, 0.5, 0.4537], ["Ga", 0.0, 0.8333, 0.4537], ["Ga", 1.0, 0.3333, 0.4537], ["N", 0.0, 0.5, 0.4393], ["N", 0.1667, 0.8333, 0.4393], ["N", 0.0, 0.0, 0.4393], ["N", 0.1667, 0.3333, 0.4393], ["N", 0.3333, 0.6667, 0.4393], ["N", 0.3333, 0.1667, 0.4393], ["N", 0.5, 0.5, 0.4393], ["N", 0.6667, 0.8333, 0.4393], ["N", 0.5, 0.0, 0.4393], ["N", 0.6667, 0.3333, 0.4393], ["N", 0.8333, 0.6667, 0.4393], ["N", 0.8333, 0.1667, 0.4393], ["Ga", 0.0, 0.5, 0.3955], ["Ga", 0.1667, 0.8333, 0.3955], ["Ga", 0.0, 0.0, 0.3955], ["Ga", 0.1667, 0.3333, 0.3955], ["Ga", 0.3333, 0.6667, 0.3955], ["Ga", 0.3333, 0.1667, 0.3955], ["Ga", 0.5, 0.5, 0.3955], ["Ga", 0.6667, 0.8333, 0.3955], ["Ga", 0.5, 0.0, 0.3955], ["Ga", 0.6667, 0.3333, 0.3955], ["Ga", 0.8333, 0.6667, 0.3955], ["Ga", 0.8333, 0.1667, 0.3955], ["N", 0.1667, 0.6667, 0.3812], ["N", 0.3333, 1.0, 0.3812], ["N", 0.1667, 0.1667, 0.3812], ["N", 0.3333, 0.5, 0.3812], ["N", 0.5, 0.8333, 0.3812], ["N", 0.5, 0.3333, 0.3812], ["N", 0.6667, 0.6667, 0.3812], ["N", 0.8333, 1.0, 0.3812], ["N", 0.6667, 0.1667, 0.3812], ["N", 0.8333, 0.5, 0.3812], ["N", 0.0, 0.8333, 0.3812], ["N", 1.0, 0.3333, 0.3812], ["H", 0.3333, 1.0, 0.3584], ["H", 0.1667, 0.1667, 0.3584], ["H", 0.3333, 0.5, 0.3584], ["H", 0.5, 0.8333, 0.3584], ["H", 0.6667, 0.6667, 0.3584], ["H", 0.6667, 0.1667, 0.3584], ["H", 0.8333, 0.5, 0.3584], ["H", 0.0, 0.8333, 0.3584], ["H", 1.0, 0.3333, 0.3584], ["Ga", 0.0013, 0.5013, 0.0007], ["Ga", 0.1726, 0.8368, 0.0007], ["Ga", 0.0039, 0.0014, 0.9991], ["Ga", 0.1709, 0.3362, 0.0013], ["Ga", 0.3379, 0.6719, 0.002], ["Ga", 0.3387, 0.1688, 0.9998], ["Ga", 0.501, 0.5018, 0.0007], ["Ga", 0.6708, 0.8378, 0.0021], ["Ga", 0.5063, 0.0033, 0.001], ["Ga", 0.6687, 0.3384, 0.9998], ["Ga", 0.839, 0.6708, 0.0016], ["Ga", 0.8363, 0.1711, 0.9977], ["N", 0.1671, 0.668, 0.0142], ["N", 0.3383, 0.0021, 0.0146], ["N", 0.1706, 0.1676, 0.0134], ["N", 0.3342, 0.5034, 0.0151], ["N", 0.5049, 0.8383, 0.0163], ["N", 0.5024, 0.3341, 0.015], ["N", 0.6714, 0.6698, 0.0142], ["N", 0.8405, 0.0071, 0.0135], ["N", 0.6718, 0.1724, 0.0135], ["N", 0.8356, 0.5026, 0.0147], ["N", 0.0052, 0.8371, 0.0148], ["N", 0.0018, 0.3348, 0.0144], ["Ga", 0.1665, 0.6667, 0.0582], ["Ga", 0.3342, 0.0004, 0.0582], ["Ga", 0.1673, 0.1664, 0.0577], ["Ga", 0.3334, 0.5003, 0.0585], ["Ga", 0.5006, 0.8343, 0.0591], ["Ga", 0.5004, 0.333, 0.0582], ["Ga", 0.6671, 0.6668, 0.0582], ["Ga", 0.8351, 0.002, 0.0576], ["Ga", 0.6679, 0.1677, 0.0576], ["Ga", 0.8335, 0.4999, 0.0583], ["Ga", 0.0009, 0.8341, 0.0583], ["Ga", 0.9997, 0.3331, 0.0579], ["N", 0.0, 0.5, 0.0725], ["N", 0.1667, 0.8333, 0.0725], ["N", 0.0, 0.0, 0.0725], ["N", 0.1667, 0.3333, 0.0725], ["N", 0.3333, 0.6667, 0.0725], ["N", 0.3333, 0.1667, 0.0725], ["N", 0.5, 0.5, 0.0725], ["N", 0.6667, 0.8333, 0.0725], ["N", 0.5, 0.0, 0.0725], ["N", 0.6667, 0.3333, 0.0725], ["N", 0.8333, 0.6667, 0.0725], ["N", 0.8333, 0.1667, 0.0725], ["Ga", 0.0, 0.5, 0.1163], ["Ga", 0.1667, 0.8333, 0.1163], ["Ga", 0.0, 0.0, 0.1163], ["Ga", 0.1667, 0.3333, 0.1163], ["Ga", 0.3333, 0.6667, 0.1163], ["Ga", 0.3333, 0.1667, 0.1163], ["Ga", 0.5, 0.5, 0.1163], ["Ga", 0.6667, 0.8333, 0.1163], ["Ga", 0.5, 0.0, 0.1163], ["Ga", 0.6667, 0.3333, 0.1163], ["Ga", 0.8333, 0.6667, 0.1163], ["Ga", 0.8333, 0.1667, 0.1163], ["N", 0.1667, 0.6667, 0.1306], ["N", 0.3333, 1.0, 0.1306], ["N", 0.1667, 0.1667, 0.1306], ["N", 0.3333, 0.5, 0.1306], ["N", 0.5, 0.8333, 0.1306], ["N", 0.5, 0.3333, 0.1306], ["N", 0.6667, 0.6667, 0.1306], ["N", 0.8333, 1.0, 0.1306], ["N", 0.6667, 0.1667, 0.1306], ["N", 0.8333, 0.5, 0.1306], ["N", 0.0, 0.8333, 0.1306], ["N", 1.0, 0.3333, 0.1306], ["Ga", 0.1667, 0.6667, 0.1744], ["Ga", 0.3333, 1.0, 0.1744], ["Ga", 0.1667, 0.1667, 0.1744], ["Ga", 0.3333, 0.5, 0.1744], ["Ga", 0.5, 0.8333, 0.1744], ["Ga", 0.5, 0.3333, 0.1744], ["Ga", 0.6667, 0.6667, 0.1744], ["Ga", 0.8333, 1.0, 0.1744], ["Ga", 0.6667, 0.1667, 0.1744], ["Ga", 0.8333, 0.5, 0.1744], ["Ga", 0.0, 0.8333, 0.1744], ["Ga", 1.0, 0.3333, 0.1744], ["N", 0.0, 0.5, 0.1887], ["N", 0.1667, 0.8333, 0.1887], ["N", 0.0, 0.0, 0.1887], ["N", 0.1667, 0.3333, 0.1887], ["N", 0.3333, 0.6667, 0.1887], ["N", 0.3333, 0.1667, 0.1887], ["N", 0.5, 0.5, 0.1887], ["N", 0.6667, 0.8333, 0.1887], ["N", 0.5, 0.0, 0.1887], ["N", 0.6667, 0.3333, 0.1887], ["N", 0.8333, 0.6667, 0.1887], ["N", 0.8333, 0.1667, 0.1887], ["Ga", 0.0, 0.5, 0.2326], ["Ga", 0.1667, 0.8333, 0.2326], ["Ga", 0.0, 0.0, 0.2326], ["Ga", 0.1667, 0.3333, 0.2326], ["Ga", 0.3333, 0.6667, 0.2326], ["Ga", 0.3333, 0.1667, 0.2326], ["Ga", 0.5, 0.5, 0.2326], ["Ga", 0.6667, 0.8333, 0.2326], ["Ga", 0.5, 0.0, 0.2326], ["Ga", 0.6667, 0.3333, 0.2326], ["Ga", 0.8333, 0.6667, 0.2326], ["Ga", 0.8333, 0.1667, 0.2326], ["N", 0.1667, 0.6667, 0.2469], ["N", 0.3333, 1.0, 0.2469], ["N", 0.1667, 0.1667, 0.2469], ["N", 0.3333, 0.5, 0.2469], ["N", 0.5, 0.8333, 0.2469], ["N", 0.5, 0.3333, 0.2469], ["N", 0.6667, 0.6667, 0.2469], ["N", 0.8333, 1.0, 0.2469], ["N", 0.6667, 0.1667, 0.2469], ["N", 0.8333, 0.5, 0.2469], ["N", 0.0, 0.8333, 0.2469], ["N", 1.0, 0.3333, 0.2469], ["H", 0.3333, 1.0, 0.2697], ["H", 0.1667, 0.1667, 0.2697], ["H", 0.3333, 0.5, 0.2697], ["H", 0.5, 0.8333, 0.2697], ["H", 0.6667, 0.6667, 0.2697], ["H", 0.6667, 0.1667, 0.2697], ["H", 0.8333, 0.5, 0.2697], ["H", 0.0, 0.8333, 0.2697], ["H", 1.0, 0.3333, 0.2697], ["O", 0.3341, 0.709, 0.8652], ["Ta", 0.8763, 0.8768, 0.8063], ["Ta", 0.0221, 0.8384, 0.9337], ["O", 0.8489, 0.3762, 0.9089], ["O", 0.1972, 0.4409, 0.8533], ["O", 0.2672, 0.0397, 0.7733], ["O", 0.776, 0.8801, 0.8456], ["O", 0.8762, 0.744, 0.7804], ["Y", 0.4731, 0.3581, 0.9278], ["Y", 0.6869, 0.1447, 0.9126], ["O", 0.4267, 0.3116, 0.7763], ["O", 0.479, 0.4804, 0.9616], ["O", 0.472, 0.6561, 0.7172], ["O", 0.8395, 0.825, 0.7197], ["Y", 0.1411, 0.868, 0.8598], ["Y", 0.8971, 0.0208, 0.8845], ["O", 0.7273, 0.8646, 0.7787], ["Ta", 0.4856, 0.3375, 0.6927], ["O", 0.3185, 0.9823, 0.8319], ["O", 0.1811, 0.3603, 0.6682], ["O", 0.6624, 0.3631, 0.6691], ["Ta", 0.3391, 0.9339, 0.7931], ["O", 0.1515, 0.9526, 0.7171], ["O", 0.4259, 0.3315, 0.8409], ["Ta", 0.2236, 0.1885, 0.7778], ["O", 0.958, 0.2259, 0.9018], ["O", 0.6635, 0.8572, 0.9617], ["O", 0.5533, 0.5845, 0.7943], ["O", 0.8603, 0.1108, 0.745], ["O", 0.6838, 0.3744, 0.9583], ["Ta", 0.3185, 0.9883, 0.6968], ["O", 0.1651, 0.4971, 0.9107], ["Y", 0.8299, 0.0156, 0.6986], ["O", 0.0848, 0.6525, 0.8439], ["O", 0.5215, 0.0309, 0.7683], ["O", 0.3319, 0.3778, 0.8918], ["O", 0.1184, 0.1062, 0.863], ["Ta", 0.7166, 0.2099, 0.8244], ["O", 0.1375, 0.2345, 0.75], ["O", 0.052, 0.4879, 0.7886], ["O", 0.6909, 0.5192, 0.9084], ["O", 0.4934, 0.1698, 0.9109], ["Ta", 0.8349, 0.4821, 0.6955], ["Ta", 0.3611, 0.0122, 0.9324], ["O", 0.1921, 0.9519, 0.9075], ["Ta", 0.4848, 0.8163, 0.6975], ["O", 0.4546, 0.9596, 0.6693], ["Ta", 0.8277, 0.5105, 0.9323], ["Y", 0.2377, 0.6182, 0.8149], ["O", 0.457, 0.1661, 0.717], ["O", 0.9441, 0.6492, 0.7187], ["O", 0.5802, 0.246, 0.811], ["O", 0.9636, 0.4841, 0.6691], ["Y", 0.9324, 0.5952, 0.8038], ["O", 0.9684, 0.9583, 0.67], ["Ta", 0.298, 0.4861, 0.6972], ["Ta", 0.5657, 0.4356, 0.8088], ["O", 0.428, 0.823, 0.8089], ["Y", 0.611, 0.268, 0.7555], ["O", 0.3606, 0.3665, 0.7158], ["Ta", 0.696, 0.0194, 0.7678], ["Ta", 0.3537, 0.5706, 0.8851], ["O", 0.355, 0.1557, 0.9585], ["Ta", 0.5139, 0.8216, 0.9372], ["O", 0.6397, 0.8548, 0.6704], ["O", 0.822, 0.3579, 0.7256], ["O", 0.8535, 0.6627, 0.6688], ["O", 0.2093, 0.2947, 0.8104], ["O", 0.9887, 0.6587, 0.9092], ["O", 0.1714, 0.4843, 0.7228], ["O", 0.7042, 0.0313, 0.8131], ["O", 0.7225, 0.5265, 0.8359], ["O", 0.8819, 0.678, 0.9595], ["O", 0.4762, 0.6554, 0.9175], ["Y", 0.5626, 0.874, 0.8496], ["O", 0.7122, 0.4747, 0.7779], ["O", 0.1429, 0.3217, 0.9599], ["O", 0.8719, 0.371, 0.8375], ["O", 0.3433, 0.6572, 0.6703], ["O", 0.6425, 0.4583, 0.7189], ["O", 0.5223, 0.6365, 0.8613], ["O", 0.5148, 0.009, 0.9587], ["O", 0.9101, 0.8447, 0.9009], ["Y", 0.0184, 0.4819, 0.8741], ["O", 0.655, 0.1141, 0.8623], ["O", 0.3509, 0.859, 0.718], ["O", 0.187, 0.8606, 0.9587], ["O", 0.8449, 0.1978, 0.956], ["O", 0.8384, 0.1649, 0.6699], ["O", 0.7765, 0.2286, 0.78], ["O", 0.623, 0.9325, 0.7267], ["O", 0.4755, 0.4718, 0.6669], ["O", 0.3573, 0.1625, 0.6682], ["O", 0.4184, 0.8977, 0.9109], ["Ta", 0.021, 0.3469, 0.9367], ["O", 0.9441, 0.7925, 0.8363], ["Y", 0.7364, 0.6703, 0.8693], ["Y", 0.9973, 0.3436, 0.752], ["Y", 0.6839, 0.6503, 0.7511], ["O", 0.984, 0.4841, 0.9587], ["O", 0.0042, 0.9662, 0.9578], ["O", 0.6776, 0.9426, 0.9033], ["O", 0.0354, 0.0368, 0.7977], ["Ta", 0.2466, 0.2894, 0.8521], ["Ta", 0.9789, 0.8186, 0.6969], ["O", 0.1627, 0.8581, 0.6686], ["O", 0.3632, 0.7187, 0.9625], ["O", 0.1768, 0.764, 0.7897]]}, "structure_after_r2scan": {"lattice_angstrom": [[9.567, 5.524, 0.0], [-9.567, 5.524, 0.0], [0.0, 0.0, 44.673]], "sites_fractional": [["Ga", 0.9941, 0.4932, 0.6282], ["Ga", 0.1636, 0.8311, 0.6276], ["Ga", 0.9935, 0.9916, 0.6292], ["Ga", 0.1632, 0.3302, 0.6274], ["Ga", 0.33, 0.6609, 0.628], ["Ga", 0.3312, 0.162, 0.6268], ["Ga", 0.4959, 0.4956, 0.6264], ["Ga", 0.6614, 0.833, 0.6289], ["Ga", 0.4945, 0.9941, 0.6286], ["Ga", 0.6642, 0.3314, 0.6273], ["Ga", 0.8321, 0.6626, 0.628], ["Ga", 0.8331, 0.1651, 0.6306], ["N", 0.1629, 0.6623, 0.6151], ["N", 0.3307, 0.9959, 0.613], ["N", 0.1617, 0.1603, 0.6149], ["N", 0.3308, 0.4973, 0.6127], ["N", 0.4949, 0.8288, 0.6136], ["N", 0.4972, 0.3294, 0.6127], ["N", 0.6648, 0.6661, 0.6152], ["N", 0.8299, 0.9959, 0.6144], ["N", 0.663, 0.1624, 0.6153], ["N", 0.83, 0.4966, 0.6129], ["N", 0.9971, 0.8291, 0.6133], ["N", 0.9972, 0.3301, 0.6136], ["Ga", 0.1661, 0.666, 0.5705], ["Ga", 0.3334, 0.9994, 0.5698], ["Ga", 0.1656, 0.1655, 0.5705], ["Ga", 0.3329, 0.4999, 0.5696], ["Ga", 0.4995, 0.8329, 0.5701], ["Ga", 0.4999, 0.3327, 0.5695], ["Ga", 0.667, 0.6674, 0.5706], ["Ga", 0.8331, 0.9998, 0.5707], ["Ga", 0.6665, 0.1659, 0.5709], ["Ga", 0.8331, 0.4998, 0.5698], ["Ga", 0.9997, 0.8332, 0.57], ["Ga", 0.9992, 0.3326, 0.5702], ["N", 0.0, 0.5, 0.5556], ["N", 0.1667, 0.8333, 0.5556], ["N", 0.0, 0.0, 0.5556], ["N", 0.1667, 0.3333, 0.5556], ["N", 0.3333, 0.6667, 0.5556], ["N", 0.3333, 0.1667, 0.5556], ["N", 0.5, 0.5, 0.5556], ["N", 0.6667, 0.8333, 0.5556], ["N", 0.5, 0.0, 0.5556], ["N", 0.6667, 0.3333, 0.5556], ["N", 0.8333, 0.6667, 0.5556], ["N", 0.8333, 0.1667, 0.5556], ["Ga", 0.0, 0.5, 0.5118], ["Ga", 0.1667, 0.8333, 0.5118], ["Ga", 0.0, 0.0, 0.5118], ["Ga", 0.1667, 0.3333, 0.5118], ["Ga", 0.3333, 0.6667, 0.5118], ["Ga", 0.3333, 0.1667, 0.5118], ["Ga", 0.5, 0.5, 0.5118], ["Ga", 0.6667, 0.8333, 0.5118], ["Ga", 0.5, 0.0, 0.5118], ["Ga", 0.6667, 0.3333, 0.5118], ["Ga", 0.8333, 0.6667, 0.5118], ["Ga", 0.8333, 0.1667, 0.5118], ["N", 0.1667, 0.6667, 0.4975], ["N", 0.3333, 1.0, 0.4975], ["N", 0.1667, 0.1667, 0.4975], ["N", 0.3333, 0.5, 0.4975], ["N", 0.5, 0.8333, 0.4975], ["N", 0.5, 0.3333, 0.4975], ["N", 0.6667, 0.6667, 0.4975], ["N", 0.8333, 1.0, 0.4975], ["N", 0.6667, 0.1667, 0.4975], ["N", 0.8333, 0.5, 0.4975], ["N", 0.0, 0.8333, 0.4975], ["N", 1.0, 0.3333, 0.4975], ["Ga", 0.1667, 0.6667, 0.4537], ["Ga", 0.3333, 1.0, 0.4537], ["Ga", 0.1667, 0.1667, 0.4537], ["Ga", 0.3333, 0.5, 0.4537], ["Ga", 0.5, 0.8333, 0.4537], ["Ga", 0.5, 0.3333, 0.4537], ["Ga", 0.6667, 0.6667, 0.4537], ["Ga", 0.8333, 1.0, 0.4537], ["Ga", 0.6667, 0.1667, 0.4537], ["Ga", 0.8333, 0.5, 0.4537], ["Ga", 0.0, 0.8333, 0.4537], ["Ga", 1.0, 0.3333, 0.4537], ["N", 0.0, 0.5, 0.4393], ["N", 0.1667, 0.8333, 0.4393], ["N", 0.0, 0.0, 0.4393], ["N", 0.1667, 0.3333, 0.4393], ["N", 0.3333, 0.6667, 0.4393], ["N", 0.3333, 0.1667, 0.4393], ["N", 0.5, 0.5, 0.4393], ["N", 0.6667, 0.8333, 0.4393], ["N", 0.5, 0.0, 0.4393], ["N", 0.6667, 0.3333, 0.4393], ["N", 0.8333, 0.6667, 0.4393], ["N", 0.8333, 0.1667, 0.4393], ["Ga", 0.0, 0.5, 0.3955], ["Ga", 0.1667, 0.8333, 0.3955], ["Ga", 0.0, 0.0, 0.3955], ["Ga", 0.1667, 0.3333, 0.3955], ["Ga", 0.3333, 0.6667, 0.3955], ["Ga", 0.3333, 0.1667, 0.3955], ["Ga", 0.5, 0.5, 0.3955], ["Ga", 0.6667, 0.8333, 0.3955], ["Ga", 0.5, 0.0, 0.3955], ["Ga", 0.6667, 0.3333, 0.3955], ["Ga", 0.8333, 0.6667, 0.3955], ["Ga", 0.8333, 0.1667, 0.3955], ["N", 0.1667, 0.6667, 0.3812], ["N", 0.3333, 1.0, 0.3812], ["N", 0.1667, 0.1667, 0.3812], ["N", 0.3333, 0.5, 0.3812], ["N", 0.5, 0.8333, 0.3812], ["N", 0.5, 0.3333, 0.3812], ["N", 0.6667, 0.6667, 0.3812], ["N", 0.8333, 1.0, 0.3812], ["N", 0.6667, 0.1667, 0.3812], ["N", 0.8333, 0.5, 0.3812], ["N", 0.0, 0.8333, 0.3812], ["N", 1.0, 0.3333, 0.3812], ["H", 0.3333, 1.0, 0.3584], ["H", 0.1667, 0.1667, 0.3584], ["H", 0.3333, 0.5, 0.3584], ["H", 0.5, 0.8333, 0.3584], ["H", 0.6667, 0.6667, 0.3584], ["H", 0.6667, 0.1667, 0.3584], ["H", 0.8333, 0.5, 0.3584], ["H", 0.0, 0.8333, 0.3584], ["H", 1.0, 0.3333, 0.3584], ["Ga", 0.0029, 0.5066, 0.0011], ["Ga", 0.1711, 0.8406, 1.0], ["Ga", 0.0035, 0.0057, 0.9999], ["Ga", 0.1721, 0.341, 0.0015], ["Ga", 0.3374, 0.675, 0.0017], ["Ga", 0.3384, 0.1724, 0.9996], ["Ga", 0.5022, 0.5053, 0.9997], ["Ga", 0.6692, 0.84, 0.0017], ["Ga", 0.5047, 0.0054, 0.0], ["Ga", 0.6699, 0.3415, 0.9987], ["Ga", 0.8394, 0.6756, 0.0013], ["Ga", 0.8381, 0.1762, 0.9978], ["N", 0.1676, 0.6731, 0.0144], ["N", 0.3383, 0.0053, 0.0142], ["N", 0.1712, 0.1721, 0.0136], ["N", 0.3366, 0.5075, 0.0149], ["N", 0.5043, 0.8419, 0.0161], ["N", 0.5039, 0.3374, 0.0144], ["N", 0.6715, 0.673, 0.0141], ["N", 0.8386, 0.0097, 0.0135], ["N", 0.6709, 0.1743, 0.0129], ["N", 0.8355, 0.5061, 0.0143], ["N", 0.0051, 0.8407, 0.0149], ["N", 0.003, 0.3394, 0.0146], ["Ga", 0.1666, 0.6676, 0.0581], ["Ga", 0.3343, 0.0007, 0.0579], ["Ga", 0.1675, 0.1671, 0.0578], ["Ga", 0.334, 0.501, 0.0583], ["Ga", 0.5005, 0.8348, 0.0588], ["Ga", 0.5007, 0.3337, 0.0578], ["Ga", 0.6671, 0.6672, 0.058], ["Ga", 0.8344, 0.0021, 0.0576], ["Ga", 0.6674, 0.1678, 0.0573], ["Ga", 0.8331, 0.5003, 0.0581], ["Ga", 0.001, 0.8344, 0.0583], ["Ga", 0.9998, 0.3336, 0.0581], ["N", 0.0, 0.5, 0.0725], ["N", 0.1667, 0.8333, 0.0725], ["N", 0.0, 0.0, 0.0725], ["N", 0.1667, 0.3333, 0.0725], ["N", 0.3333, 0.6667, 0.0725], ["N", 0.3333, 0.1667, 0.0725], ["N", 0.5, 0.5, 0.0725], ["N", 0.6667, 0.8333, 0.0725], ["N", 0.5, 0.0, 0.0725], ["N", 0.6667, 0.3333, 0.0725], ["N", 0.8333, 0.6667, 0.0725], ["N", 0.8333, 0.1667, 0.0725], ["Ga", 0.0, 0.5, 0.1163], ["Ga", 0.1667, 0.8333, 0.1163], ["Ga", 0.0, 0.0, 0.1163], ["Ga", 0.1667, 0.3333, 0.1163], ["Ga", 0.3333, 0.6667, 0.1163], ["Ga", 0.3333, 0.1667, 0.1163], ["Ga", 0.5, 0.5, 0.1163], ["Ga", 0.6667, 0.8333, 0.1163], ["Ga", 0.5, 0.0, 0.1163], ["Ga", 0.6667, 0.3333, 0.1163], ["Ga", 0.8333, 0.6667, 0.1163], ["Ga", 0.8333, 0.1667, 0.1163], ["N", 0.1667, 0.6667, 0.1306], ["N", 0.3333, 1.0, 0.1306], ["N", 0.1667, 0.1667, 0.1306], ["N", 0.3333, 0.5, 0.1306], ["N", 0.5, 0.8333, 0.1306], ["N", 0.5, 0.3333, 0.1306], ["N", 0.6667, 0.6667, 0.1306], ["N", 0.8333, 1.0, 0.1306], ["N", 0.6667, 0.1667, 0.1306], ["N", 0.8333, 0.5, 0.1306], ["N", 0.0, 0.8333, 0.1306], ["N", 1.0, 0.3333, 0.1306], ["Ga", 0.1667, 0.6667, 0.1744], ["Ga", 0.3333, 1.0, 0.1744], ["Ga", 0.1667, 0.1667, 0.1744], ["Ga", 0.3333, 0.5, 0.1744], ["Ga", 0.5, 0.8333, 0.1744], ["Ga", 0.5, 0.3333, 0.1744], ["Ga", 0.6667, 0.6667, 0.1744], ["Ga", 0.8333, 1.0, 0.1744], ["Ga", 0.6667, 0.1667, 0.1744], ["Ga", 0.8333, 0.5, 0.1744], ["Ga", 0.0, 0.8333, 0.1744], ["Ga", 1.0, 0.3333, 0.1744], ["N", 0.0, 0.5, 0.1887], ["N", 0.1667, 0.8333, 0.1887], ["N", 0.0, 0.0, 0.1887], ["N", 0.1667, 0.3333, 0.1887], ["N", 0.3333, 0.6667, 0.1887], ["N", 0.3333, 0.1667, 0.1887], ["N", 0.5, 0.5, 0.1887], ["N", 0.6667, 0.8333, 0.1887], ["N", 0.5, 0.0, 0.1887], ["N", 0.6667, 0.3333, 0.1887], ["N", 0.8333, 0.6667, 0.1887], ["N", 0.8333, 0.1667, 0.1887], ["Ga", 0.0, 0.5, 0.2326], ["Ga", 0.1667, 0.8333, 0.2326], ["Ga", 0.0, 0.0, 0.2326], ["Ga", 0.1667, 0.3333, 0.2326], ["Ga", 0.3333, 0.6667, 0.2326], ["Ga", 0.3333, 0.1667, 0.2326], ["Ga", 0.5, 0.5, 0.2326], ["Ga", 0.6667, 0.8333, 0.2326], ["Ga", 0.5, 0.0, 0.2326], ["Ga", 0.6667, 0.3333, 0.2326], ["Ga", 0.8333, 0.6667, 0.2326], ["Ga", 0.8333, 0.1667, 0.2326], ["N", 0.1667, 0.6667, 0.2469], ["N", 0.3333, 1.0, 0.2469], ["N", 0.1667, 0.1667, 0.2469], ["N", 0.3333, 0.5, 0.2469], ["N", 0.5, 0.8333, 0.2469], ["N", 0.5, 0.3333, 0.2469], ["N", 0.6667, 0.6667, 0.2469], ["N", 0.8333, 1.0, 0.2469], ["N", 0.6667, 0.1667, 0.2469], ["N", 0.8333, 0.5, 0.2469], ["N", 0.0, 0.8333, 0.2469], ["N", 1.0, 0.3333, 0.2469], ["H", 0.3333, 1.0, 0.2697], ["H", 0.1667, 0.1667, 0.2697], ["H", 0.3333, 0.5, 0.2697], ["H", 0.5, 0.8333, 0.2697], ["H", 0.6667, 0.6667, 0.2697], ["H", 0.6667, 0.1667, 0.2697], ["H", 0.8333, 0.5, 0.2697], ["H", 0.0, 0.8333, 0.2697], ["H", 1.0, 0.3333, 0.2697], ["O", 0.3438, 0.7068, 0.8621], ["Ta", 0.8912, 0.8663, 0.8091], ["Ta", 0.0121, 0.8581, 0.9325], ["O", 0.8661, 0.3939, 0.9097], ["O", 0.194, 0.4328, 0.8517], ["O", 0.2703, 0.028, 0.7784], ["O", 0.7747, 0.8642, 0.8453], ["O", 0.8737, 0.7337, 0.781], ["Y", 0.4763, 0.3599, 0.9271], ["Y", 0.6924, 0.1692, 0.9193], ["O", 0.4274, 0.3022, 0.7761], ["O", 0.491, 0.4885, 0.9604], ["O", 0.465, 0.646, 0.717], ["O", 0.8363, 0.8121, 0.7204], ["Y", 0.1993, 0.7981, 0.8714], ["Y", 0.8637, 0.028, 0.8831], ["O", 0.7271, 0.8565, 0.7828], ["Ta", 0.4878, 0.3321, 0.6931], ["O", 0.3397, 0.9381, 0.8354], ["O", 0.1822, 0.352, 0.6676], ["O", 0.6612, 0.3579, 0.6689], ["Ta", 0.3333, 0.9089, 0.7945], ["O", 0.1518, 0.9487, 0.7176], ["O", 0.4114, 0.3042, 0.8403], ["Ta", 0.2242, 0.1794, 0.7783], ["O", 0.9711, 0.2336, 0.9045], ["O", 0.6487, 0.851, 0.9615], ["O", 0.5464, 0.5748, 0.7971], ["O", 0.853, 0.091, 0.7451], ["O", 0.6897, 0.3712, 0.9567], ["Ta", 0.3172, 0.9833, 0.6968], ["O", 0.1623, 0.5055, 0.9072], ["Y", 0.8238, 0.0014, 0.6988], ["O", 0.077, 0.6059, 0.8459], ["O", 0.5144, 0.0159, 0.7694], ["O", 0.3254, 0.3716, 0.891], ["O", 0.0791, 0.1166, 0.8607], ["Ta", 0.7142, 0.1999, 0.8241], ["O", 0.1347, 0.2126, 0.7491], ["O", 0.0431, 0.4742, 0.7831], ["O", 0.693, 0.5171, 0.9086], ["O", 0.4886, 0.1641, 0.91], ["Ta", 0.8335, 0.4754, 0.696], ["Ta", 0.346, 0.0123, 0.9321], ["O", 0.1814, 0.9635, 0.9068], ["Ta", 0.4789, 0.8064, 0.6975], ["O", 0.4535, 0.9537, 0.6694], ["Ta", 0.838, 0.5258, 0.9326], ["Y", 0.2166, 0.5802, 0.8103], ["O", 0.4577, 0.1599, 0.7172], ["O", 0.953, 0.6431, 0.718], ["O", 0.5732, 0.2317, 0.813], ["O", 0.9574, 0.4733, 0.6688], ["Y", 0.9295, 0.5853, 0.805], ["O", 0.965, 0.9491, 0.6703], ["Ta", 0.2975, 0.4754, 0.6969], ["Ta", 0.56, 0.4237, 0.811], ["O", 0.4121, 0.7741, 0.7996], ["Y", 0.6039, 0.2542, 0.7569], ["O", 0.3604, 0.3582, 0.7161], ["Ta", 0.6885, 0.0005, 0.7684], ["Ta", 0.3505, 0.5625, 0.8847], ["O", 0.3539, 0.1637, 0.9582], ["Ta", 0.5042, 0.8259, 0.9367], ["O", 0.6351, 0.8471, 0.6705], ["O", 0.8145, 0.3451, 0.7252], ["O", 0.8526, 0.6566, 0.6691], ["O", 0.2102, 0.2974, 0.8084], ["O", 0.9811, 0.6818, 0.9081], ["O", 0.1661, 0.4672, 0.722], ["O", 0.677, 0.0126, 0.8152], ["O", 0.715, 0.5133, 0.8377], ["O", 0.8793, 0.6889, 0.9594], ["O", 0.4649, 0.6581, 0.9167], ["Y", 0.5488, 0.8083, 0.8371], ["O", 0.7037, 0.4627, 0.7793], ["O", 0.1556, 0.3456, 0.9603], ["O", 0.8709, 0.3751, 0.8266], ["O", 0.3406, 0.6495, 0.6701], ["O", 0.6451, 0.4553, 0.7191], ["O", 0.5213, 0.6161, 0.8619], ["O", 0.5076, 0.0101, 0.9569], ["O", 0.8833, 0.8596, 0.9042], ["Y", 0.9806, 0.4012, 0.8684], ["O", 0.7542, 0.1747, 0.8657], ["O", 0.3459, 0.8502, 0.7176], ["O", 0.1788, 0.8707, 0.9586], ["O", 0.853, 0.2142, 0.9569], ["O", 0.841, 0.1551, 0.6703], ["O", 0.7685, 0.2067, 0.7799], ["O", 0.6159, 0.9164, 0.7278], ["O", 0.4748, 0.465, 0.6671], ["O", 0.3585, 0.1578, 0.6682], ["O", 0.3626, 0.8676, 0.9113], ["Ta", 0.0338, 0.3678, 0.9365], ["O", 0.9528, 0.7781, 0.8376], ["Y", 0.7616, 0.6732, 0.8707], ["Y", 0.9879, 0.3239, 0.7493], ["Y", 0.681, 0.6398, 0.7536], ["O", 0.9926, 0.5018, 0.9588], ["O", 0.0027, 0.9828, 0.9588], ["O", 0.6522, 0.9584, 0.9067], ["O", 0.0433, 0.0305, 0.7987], ["Ta", 0.2361, 0.2809, 0.8512], ["Ta", 0.9782, 0.8113, 0.6976], ["O", 0.1618, 0.8543, 0.6687], ["O", 0.3528, 0.72, 0.9624], ["O", 0.1626, 0.7452, 0.7923]]}, "definitions": "The barrier for holes is the channel's valence edge less the insulator's, and that for electrons is the insulator's conduction edge less the channel's. By our own rule, the glass's valence edge passes over one filled level for every 20 anions, which in oxides usually puts it 0.2 to 0.7 eV under the highest, and with nitrogen can put it further. Its conduction edge passes over up to as many empty levels that are spread over fewer than ten atoms.", "run_times": ["r²SCAN and HSE06 on the channel's crystal (4 atoms): 11 s on 16 vCPUs (Intel Xeon).", "melt, quench and vibrations of the glass with PET-MAD, 6 runs (99 atoms): 1,060 to 2,200 s each on 4 vCPUs (AMD EPYC, Intel Xeon).", "r²SCAN relaxation of the glass in the DFT code, 6 runs (99 atoms): 220 to 513 s each on 16 vCPUs (AMD EPYC, Intel Xeon).", "levels of the glass in the DFT code, once with HSE06 and twice with dielectric-dependent PBE0, 6 runs (99 atoms): 176 to 459 s each on 16 vCPUs (AMD EPYC, Intel Xeon).", "melt and quench of the insulator on the channel with PET-MAD, 10 runs (276 atoms): 1,304 to 1,687 s each on 16 vCPUs (AMD EPYC).", "r²SCAN relaxation of the stack in the DFT code, 10 runs (366 atoms): 372 to 1,172 s each on 16 vCPUs (AMD EPYC, Intel Xeon)."]}